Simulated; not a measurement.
{"formula": "TlSbO3", "space_group": "P-31c", "property": "orbital make-up of the electronic states", "method": {"name": "r²SCAN+rVV10, with Löwdin's projections of the states", "program": "our DFT code", "known_error": "In our tests on 61 crystals, our DFT code and VASP agreed within 0.05 eV on a centre and 1 point on a share nine times in ten, but another choice of orbitals often changes a share by 10 to 60% of itself, and typically moves a centre by 0.1 eV, or by 0.3 for an early metal's d and 0.7 for a metal's p."}, "notes": ["Our DFT code projects the states on free atoms' orbitals, made orthogonal by Löwdin's method, and our own script averages over energy, so counts and shares are approximate.", "A shell's centre is the mean energy of the middle 80% of its filled states, over all its element's atoms, and its marks are the means around their 10% and 90% points. Its count includes its share of the bonds, so a formally empty shell has one too.", "What a shell has below the lowest energy that is counted, as in the 2s bands of N, O and F, is left out, so its count can be short.", "Energies are from the valence-band top, and states are counted down to −12 eV, or −17 for Tl 6s and Sb 5s. A shell may have gaps between its marks, so its centre is a mean and needn't be a level. Weight in a distant band can pull a mark far out, and the centre too.", "The shares of the highest filled and the lowest empty state are means over any states that are degenerate with them. Those within 0.3 eV can differ, since a flatter band nearby can outweigh that state.", "The rest of the states lies in shells that aren't named, such as most elements' outer s, or in no orbital, as between the atoms.", "These states are calculated without spin–orbit coupling, which would split Sb 5p and Tl 6p.", "The remaining notes are on the crystal's structure and ground state.", "The gap in r²SCAN+rVV10 is typically 20 to 30% too narrow, by our tests."], "structure": {"cell": {"a": 5.322, "c": 14.044}, "sites": [["Tl", "4f", "1/3", "2/3", 0.5628], ["Sb", "2a", 0, 0, 0.25], ["Sb", "2c", "1/3", "2/3", 0.25], ["O", "12i", 0.0477, 0.3333, 0.1711]], "relaxed_in": "r²SCAN+rVV10", "starting_structure": "a calculated one from the Open Quantum Materials Database"}, "values": {"filled_shells": {"Tl 6s": {"electrons_per_atom": 1.7, "centre_eV": -3.19, "lower_mark_eV": -6.1, "upper_mark_eV": -0.5}, "Tl 6p": {"electrons_per_atom": 0.7, "centre_eV": -3.11, "lower_mark_eV": -5.8, "upper_mark_eV": -1.0}, "Sb 5s": {"electrons_per_atom": 0.7, "centre_eV": -8.79, "lower_mark_eV": -10.1, "upper_mark_eV": -7.2}, "Sb 5p": {"electrons_per_atom": 1.1, "centre_eV": -5.32, "lower_mark_eV": -6.4, "upper_mark_eV": -3.7}, "O 2p": {"electrons_per_atom": 5.0, "centre_eV": -3.32, "lower_mark_eV": -6.8, "upper_mark_eV": -1.7}}, "shares_within_0.3_eV_of_the_valence_band_top_percent": {"Tl 6s": 56, "O 2p": 34, "Tl 6p": 3, "Sb 5p": 2, "the rest": 3}, "shares_within_0.3_eV_of_the_conduction_band_bottom_percent": {"Tl 6p": 38, "O 2p": 23, "Sb 5s": 21, "Tl 6s": 3, "Sb 5p": 1, "the rest": 15}, "shares_of_the_highest_filled_state_percent": {"Tl 6s": 61, "O 2p": 31, "Sb 5p": 3, "Tl 6p": 1, "the rest": 4}, "shares_of_the_lowest_empty_state_percent": {"Tl 6p": 32, "O 2p": 23, "Sb 5s": 21, "Tl 6s": 7, "the rest": 16}}, "ground_state": {"method": "r²SCAN+rVV10", "program": "our DFT code", "energy_above_hull_meV_per_atom": 0, "magnetic_order": "none"}, "run_times": {"this_property": ["Our DFT code, r²SCAN+rVV10 single point with density of states (20 atoms, 108 k-points, 576-point k-mesh for the density of states): 23 s on 16 vCPUs (AMD EPYC)."]}}